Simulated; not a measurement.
{"formula": "La2Cu2O2TeS", "space_group": "P4mm", "property": "point defect", "of": {"defect": "interstitial H"}, "method": {"name": "HSE06 supercell at one k-point, with the atoms held where r²SCAN left them after a search in PBEsol, and corrected for its size", "program": "VASP 6.6.1, with our DFT code for the band gap and the permittivities, and pydefect 0.10.1 for the correction", "known_error": "Hydrogen's levels were 0.09 eV from measured ones on average in eight semiconductors."}, "notes": ["Charges from +1 to −1 were calculated, in a supercell of 64 atoms whose images lie 11.5 Å apart. There, at one mean-value k-point, away from Γ, VASP relaxed 13 defect structures with PBEsol, and then, with r²SCAN, the best at each charge that the defect held. A relaxation stops, often at its first step in the second functional, once it is predicted to gain under 4 meV more in the first or 8 meV in the second, and that gain is counted. One that runs out of steps may have up to 50 meV left. The size correction (after Kumagai and Oba) uses a static permittivity of 17 to 23 by axis.", "Only its likeliest places were calculated, so a lower one may have been missed. Only the nearest neighbours are listed, so longer bonds may be left out.", "The remaining notes are on the crystal's structure and ground state.", "r²SCAN puts Cu's and Ag's filled d levels too high, so such a compound's gap is typically 0.6 to 1.1 eV too narrow, and can close.", "With spin–orbit coupling a gap in r²SCAN is usually too narrow, so it needn't be nearer the real one than the gap without."], "caution": "Some of these results are doubtful; see the notes after them.", "values": {"host_band_gap_eV": 2.3, "stable_charges": [1, -1], "transition_levels": [{"charges": "+1/-1", "above_valence_band_eV": 0.75, "below_conduction_band_eV": 1.56}]}, "structure": {"cell": {"a": 4.075, "c": 9.011}, "sites": [["La", "1a", 0, 0, 0], ["La", "1b", 0.5, 0.5, 0.2725], ["Cu", "2c", 0.5, 0, 0.6798], ["O", "2c", 0.5, 0, 0.1371], ["Te", "1a", 0, 0, 0.488], ["S", "1b", 0.5, 0.5, 0.8194]], "relaxed_in": "r²SCAN", "starting_structure": "a calculated one from the Open Quantum Materials Database"}, "ground_state": {"method": "r²SCAN", "program": "our DFT code", "energy_above_hull_meV_per_atom": 25, "magnetic_order": "none"}, "notes_on_the_results": {"notes": ["VASP then ran HSE06 on three of the defect's structures and on the perfect cell, with the atoms held. Those are the states that were stable in r²SCAN or might become so, and the hybrid hasn't tested any other charge. The valence-band top is the perfect cell's highest level, moved by r²SCAN's step from its k-point to the true top, and the gap of 2.3 eV is HSE06's by our DFT code. These values leave out spin–orbit coupling, which narrows the ground state's gap by 0.13 eV.", "As the Fermi level rises through the gap, the defect's charge goes from +1 to −1. (+1/−1) lies 0.75 eV above the valence-band top and 1.56 eV below the conduction-band bottom. It takes more than one electron at once (negative U), and there the charge 0 lies 0.51 eV higher.", "Counting from the valence-band top, the study from r²SCAN's energies, in the same gap, has (+1/−1) at 0.73 eV.", "At a charge of +1, it has 1 S at 1.36 Å, and 4 Cu atoms have moved 0.6 to 0.8 Å away from it. At a charge of −1, it has 1 Cu at 1.60 Å and 2 La at 2.41 Å.", "Much of the conduction-band bottom lies on La, whose 4f levels r²SCAN misplaces, so the defect's levels are less sure than usual."]}, "run_times": {"this_property": ["Our DFT code, r²SCAN single point (8 atoms, 64 k-points): 10 s on 4 vCPUs (AMD EPYC).", "Our DFT code, HSE06 single point with band energies (8 atoms, 64 k-points, bands at 1 k-point): 45 s on 16 vCPUs (AMD EPYC).", "Our DFT code, r²SCAN single point with band energies (8 atoms, 128 k-points, bands at 4 k-points): 12 s on 4 vCPUs (AMD EPYC).", "Our DFT code, r²SCAN DFPT Γ-point phonons, permittivity and Born charges with their ground state (8 atoms, 100 k-points, 324-point k-mesh for the density and further k-points of its own for the field's response): 37 s on 16 vCPUs (AMD EPYC).", "pydefect, finite-size charge corrections, 18 runs: 2 to 5 s each on 4 vCPUs, summing to 44 s.", "Its runs, timed or not, include those on the perfect crystal, and the semilocal search for the defect's structures."]}}